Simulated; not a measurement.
{"series": "Selective deposition: Ru(dmbd)(CO)₃ [tricarbonyl(2,3-dimethylbutadiene)ruthenium], with no inhibitor, on two surfaces. The first is bare Ru(0001), and the second is each member in turn", "what_changes": "the second surface", "about": "These values are gathered from the members' own records, and the series may have further members that aren't given here. A pair of members is compared in the methods that have both. The methods disagree on it if two put it in opposite orders, each by more than any stated margin, and it's otherwise too close to tell if one is within that margin. Signs are counted likewise. A percentage is null where the mean size is within the margin. Agreement between methods doesn't show that they're right.", "quantities": [{"quantity": "log₁₀ of the precursor's uptake on the first surface over that on the second, at 250 °C", "methods_and_checks": ["Plane-wave PAW DFT, on periodic slabs. Learned potentials quenched any glass and proposed the poses and paths, and r²SCAN+rVV10 refined the lowest, so it gives the structures, bond lengths and charges. The other functionals' energies are single points on those structures, with hybrids only where the slab has a gap. A lower pose or path may exist, and only a few sorts of first reaction were searched. Rates are by transition-state theory, with the precursor at 10 Pa, and some vibrations only estimated. They can't exceed the collisions, so methods that reach that limit agree whatever their barriers. The precursor's uptake is how often an empty site gains it for at least a second. Where the bound molecule stays that long, every collision is assumed to count, less any that a calculated saddle before that state turns back. Otherwise it's the collisions times the chance of its likeliest reaction that leaves its central atom there. It has a range where a product can fall back or carry that atom off, or where the whole molecule, if it ignored its neighbours, would fill most sites but leaves within a second, as the further step that uses that state up takes a second or no time. Where r²SCAN+rVV10 has a by-product leave within that second, its calculated exit is the further step, and gives no range. A method that gives a member such a range has no value for it, so the tallies leave it out, and can overstate the agreement. An H that splits off on a metal is assumed not to return. rev-vdW-DF2 and optB88-vdW are close kin, so their agreement shows little. A star marks what is bound to the surface, and ·H a molecule or ligand that has taken up a hydrogen. This method's transition states missed our check against measurements: r²SCAN+rVV10 put 18 of 19, mostly of small molecules on silicon and metals, lower against the gas than experiments do, and was off by 0.38 eV on average (76% of their mean size, or 3.7 decades in a rate at 250 °C), and rev-vdW-DF2 by 0.30 eV (59%). A second check judged r²SCAN+rVV10's mean errors by pass marks that we fixed beforehand. Its measurements are mostly of small molecules, and its desorptions mostly of weakly bound ones, near 200 K. The 55 free-energy barriers to desorption from metals were 22% off, mostly too high, which passes, but is no better than guessing one value for all (rev-vdW-DF2 was 30% off, mostly too low, and misses). Without Au and Ag r²SCAN+rVV10's error is 32%, which would miss. The 31 on bare oxides and graphite were 18% off, which passes (rev-vdW-DF2 was 29% off, and misses). The 20 prefactors of desorption were 1.5 decades off, mostly too high, which only just passes, but is no better than guessing one value for all. The 16 free-energy barriers to a first reaction on metals were 26% off, mostly too low, which misses (rev-vdW-DF2 was 26% off, mostly too low, and misses). The 14 free-energy barriers to a layer's decomposition on metals were 51% off, mostly too high, which misses, and is no better than guessing one value for all (rev-vdW-DF2 was 50% off, and misses). The worst was four times too high, in a perfect layer that left its fragments no free site, and 3 more layers gave no value. The 10 chances that a precursor reacts at a collision were 4.2 decades off, too high in 8, which misses, and is no better than guessing one value for all (rev-vdW-DF2 was 4.0 decades off, too high in 8, and misses). About half of those references are our estimates from the dose that saturates a face, whereas the calculation is for its best site. The 12 chances that H₂ or CH₄ reacts at a collision with a metal were 1.6 decades off, too high in 12, which passes (rev-vdW-DF2 was 1.0 decades off, too high in 10, and passes). The 43 full layers' densities were 27% off, which misses. On metals the outcome was right for 42 of 43 molecules that react on heating, and 18 of 27 that leave whole, which misses. Another 5 of its slowest cases hadn't ended. No rate was checked for a precursor of Mo, Ru or Hf, on a native oxide, or for any precursor on a layer. Such calculations failed our test of whether they predict a measured selectivity. A kinetic rule, which we fixed beforehand, turned their energies into a call of growth on one surface, on the other, or with no selectivity. It was right for 22 of 50 published cases (44%), where always saying “no selectivity” is right for 25. Of the 25 selective cases it got 6 and had 3 backwards, and it called 9 of the other 25 selective. Where all the functionals agreed it was right for 19 of 38. On 24 further cases it got 11, as does that same guess. This tests the slabs, the energies and that rule together, and says nothing of any one energy's accuracy. The simpler comparisons of rates that are given here weren't tested themselves, and neither they nor the methods' agreement should be read as a forecast of whether or where a film grows. Each surface is one small, ideal patch, which is taken to stay as it is. A rate is that of the most reactive site that was found, however scarce, so a face with few such sites can seem as reactive as one with many. Steps, grain boundaries, dirt, later reactions, the precursor's decomposition in the gas and the growth of nuclei are left out, so a ratio of first steps' rates isn't a film's selectivity."], "members": [{"member": "4H-SiC(0001), with one H on each top Si atom", "note": "By r²SCAN+rVV10, on Ru(0001) the precursor binds by 4.1 eV and stays, and is assumed to be taken up at every collision, which is an upper limit, as any barrier on its way in is left out. On H-terminated SiC the precursor is taken up by reacting (Ru(dmbd)(CO)₃ → Ru(dmbd)(CO)₂* + CO), at under 10^-10 s⁻¹. Its calculated uptake is at least tenfold faster on Ru(0001) by all 3 methods. Its binding on H-terminated SiC has these doubts. D3's coefficients for Ru switch near these structures, by a step of about 0.09 eV for each such atom, so HSE06-D3(BJ)'s values are less sure.", "r²SCAN+rVV10": 17.5, "rev-vdW-DF2": 17.5}, {"member": "AlN(0001), with NH₂ on three in four of the top Al atoms and NH₃ on the rest", "note": "By r²SCAN+rVV10, on Ru(0001) the precursor binds by 4.1 eV and stays, and is assumed to be taken up at every collision, which is an upper limit, as any barrier on its way in is left out. On AlN the precursor is taken up by reacting (Ru(dmbd)(CO)₃ → Ru(dmbd)(CO)₂* + CO), at under 10^-10 s⁻¹. On AlN that reaction may have an easier way than the one that is given, so the rate may be too low. Its calculated uptake is at least tenfold faster on Ru(0001) by all 3 methods. Its reaction on AlN has these doubts. Another proposed path, which might be lower, came to nothing in DFT. Its saddle is very loose, or another motion's.", "r²SCAN+rVV10": 16.4, "rev-vdW-DF2": 17.0, "optB88-vdW": 13.8}, {"member": "aminated monoclinic HfO₂(001), with 3.8 bridging NH₂ and 3.8 bridging OH per nm²", "note": "By r²SCAN+rVV10, on Ru(0001) the precursor binds by 4.1 eV and stays, and is assumed to be taken up at every collision, which is an upper limit, as any barrier on its way in is left out. On nitrided HfO₂ the precursor is taken up by reacting (Ru(dmbd)(CO)₃ → Ru(dmbd)(CO)₂* + CO), at under 10^-10 s⁻¹. On nitrided HfO₂ that reaction may have an easier way than the one that is given, so the rate may be too low. Its calculated uptake is at least tenfold faster on Ru(0001) by all 3 methods. Its binding on nitrided HfO₂ has these doubts. D3's coefficients for Ru switch near these structures, by a step of about 0.11 eV for each such atom, so HSE06-D3(BJ)'s values are less sure. Its reaction on nitrided HfO₂ has these doubts. Another proposed path, which might be lower, came to nothing in DFT.", "rev-vdW-DF2": 15.6, "optB88-vdW": 12.4}, {"member": "amorphous Al₂O₃ with 7.2 F per nm²", "note": "By r²SCAN+rVV10, on Ru(0001) the precursor binds by 4.1 eV and stays, and is assumed to be taken up at every collision, which is an upper limit, as any barrier on its way in is left out. On fluorinated Al₂O₃ the precursor is taken up by reacting (Ru(dmbd)(CO)₃ → Ru(dmbd)(CO)₂* + CO), at about 10^-4 s⁻¹. Its calculated uptake is at least tenfold faster on Ru(0001) by all 3 methods.", "r²SCAN+rVV10": 8.6, "rev-vdW-DF2": 10.3, "optB88-vdW": 7.1}, {"member": "amorphous Al₂O₃ with 7.2 OH per nm²", "note": "By r²SCAN+rVV10, on Ru(0001) the precursor binds by 4.1 eV and stays, and is assumed to be taken up at every collision, which is an upper limit, as any barrier on its way in is left out. On Al₂O₃ the precursor is taken up by reacting (Ru(dmbd)(CO)₃ → Ru(dmbd)(CO)₂* + CO), at about 10^-8 s⁻¹, or at about 10^-5 s⁻¹ if the product of another path (O–H* + Ru(dmbd)(CO)₃ → O–Ru(CO)₃(dmbd·H)*), which can fall back, is used up at once. Its calculated uptake is at least tenfold faster on Ru(0001) by all 3 methods. Its binding on Al₂O₃ has these doubts. D3's coefficients for Ru switch near these structures, by a step of about 0.09 eV for each such atom, so HSE06-D3(BJ)'s values are less sure."}, {"member": "amorphous HfO₂ with 6.7 F per nm²", "note": "By r²SCAN+rVV10, on Ru(0001) the precursor binds by 4.1 eV and stays, and is assumed to be taken up at every collision, which is an upper limit, as any barrier on its way in is left out. On fluorinated HfO₂ the precursor is taken up by reacting (Ru(dmbd)(CO)₃ → Ru(dmbd)(CO)₂* + CO), at about 10^-3 s⁻¹. Its calculated uptake is at least tenfold faster on Ru(0001) by all 3 methods.", "r²SCAN+rVV10": 7.5, "rev-vdW-DF2": 10.6, "optB88-vdW": 6.9}, {"member": "amorphous InGaZnO₄ with 6.9 OH per nm²", "note": "By r²SCAN+rVV10, on Ru(0001) the precursor binds by 4.1 eV and stays, and is assumed to be taken up at every collision, which is an upper limit, as any barrier on its way in is left out. On InGaZnO₄ the precursor is taken up by reacting (Ru(dmbd)(CO)₃ → Ru(dmbd)(CO)₂* + CO), at about 10^-7 s⁻¹, or at about 10^-3 s⁻¹ if the product of another path (Ru(dmbd)(CO)₃ → RuC₉H₁₀O₃*, with new covalent bonds), which can fall back, is used up at once. Its calculated uptake is at least tenfold faster on Ru(0001) by all 3 methods."}, {"member": "amorphous Si₃N₄ with 4.3 F and 4.3 NH per nm²", "note": "By r²SCAN+rVV10, on Ru(0001) the precursor binds by 4.1 eV and stays, and is assumed to be taken up at every collision, which is an upper limit, as any barrier on its way in is left out. On fluorinated Si₃N₄ the precursor is taken up by reacting (Ru(dmbd)(CO)₃ → Ru(dmbd)(CO)₂* + CO), at under 10^-10 s⁻¹. On fluorinated Si₃N₄ part of that reaction's way has no calculated top, so the rate may be too high. Its calculated uptake is at least tenfold faster on Ru(0001) by all 3 methods. Its reaction on fluorinated Si₃N₄ has these doubts. Its saddle is DFT's version of a proposed path's top, and wasn't joined to the reactants and the product, so a higher one may lie on the way. ", "r²SCAN+rVV10": 14.8, "rev-vdW-DF2": 15.9, "optB88-vdW": 12.7}, {"member": "amorphous Ta₂O₅ with 4.7 OH per nm²", "note": "By r²SCAN+rVV10, on Ru(0001) the precursor binds by 4.1 eV and stays, and is assumed to be taken up at every collision, which is an upper limit, as any barrier on its way in is left out. On Ta₂O₅ the precursor is taken up by reacting (O–H* + Ru(dmbd)(CO)₃ → O–Ru(CO)₃(dmbd·H)*), at about 10^-5 s⁻¹, or at about 10^0 s⁻¹ if that product, which can fall back, is used up at once. On Ta₂O₅ that reaction may have an easier way than the one that is given, so the rate may be too low. Its calculated uptake is at least tenfold faster on Ru(0001) by all 3 methods. Its reaction on Ta₂O₅ has these doubts. Another proposed path, which might be lower, came to nothing in DFT. Its reaction energy is that of a lower form of the product, to which no way was calculated."}, {"member": "amorphous TiO₂ with 4.1 OH per nm²", "note": "By r²SCAN+rVV10, on Ru(0001) the precursor binds by 4.1 eV and stays, and is assumed to be taken up at every collision, which is an upper limit, as any barrier on its way in is left out. On TiO₂ the precursor is taken up by reacting (Ru(dmbd)(CO)₃ → Ru(dmbd)(CO)₂* + CO), at about 10^-9 s⁻¹, or at about 10^0 s⁻¹ if the product of another path (O–H* + Ru(dmbd)(CO)₃ → O–Ru(CO)₃(dmbd·H)*), which can fall back, is used up at once. Its calculated uptake is at least tenfold faster on Ru(0001) by all 3 methods."}, {"member": "bare amorphous Al₂O₃", "note": "By r²SCAN+rVV10, on Ru(0001) the precursor binds by 4.1 eV and stays, and is assumed to be taken up at every collision, which is an upper limit, as any barrier on its way in is left out. On bare Al₂O₃ the precursor is taken up by reacting (Ru(dmbd)(CO)₃ → Ru(dmbd)(CO)₂* + CO), at about 10^-2 s⁻¹, or at about 10^4 s⁻¹ if the product of another path (Ru(dmbd)(CO)₃ → RuC₉H₁₀O₃*, with new covalent bonds), which can fall back, is used up at once. Its calculated uptake is left undecided between the two by r²SCAN+rVV10 and optB88-vdW, but at least tenfold faster on Ru(0001) by rev-vdW-DF2."}, {"member": "bare amorphous HfO₂", "note": "By r²SCAN+rVV10, on Ru(0001) the precursor binds by 4.1 eV and stays, and is assumed to be taken up at every collision, which is an upper limit, as any barrier on its way in is left out. On bare HfO₂ the precursor is taken up by reacting (Ru(dmbd)(CO)₃ → RuC₉H₁₀O₃*, with new covalent bonds), at about 10^-1 s⁻¹, or at about 10^4 s⁻¹ if that product, which can fall back, is used up at once. Its calculated uptake is left undecided between the two by r²SCAN+rVV10, but at least tenfold faster on Ru(0001) by rev-vdW-DF2 and optB88-vdW."}, {"member": "chlorinated monoclinic HfO₂(-111), with 2.3 terminal Cl and 6.9 bridging Cl per nm²", "note": "By r²SCAN+rVV10, on Ru(0001) the precursor binds by 4.1 eV and stays, and is assumed to be taken up at every collision, which is an upper limit, as any barrier on its way in is left out. On chlorinated HfO₂ the precursor is taken up by reacting (Ru(dmbd)(CO)₃ → Ru(dmbd)(CO)₂* + CO), at under 10^-10 s⁻¹. Its calculated uptake is at least tenfold faster on Ru(0001) by all 3 methods.", "r²SCAN+rVV10": 15.7, "rev-vdW-DF2": 16.2, "optB88-vdW": 13.3}, {"member": "hydroxylated monoclinic ZrO₂(-111), with 4.5 bridging OH per nm²", "note": "By r²SCAN+rVV10, on Ru(0001) the precursor binds by 4.1 eV and stays, and is assumed to be taken up at every collision, which is an upper limit, as any barrier on its way in is left out. On ZrO₂ the precursor is taken up by reacting (Ru(dmbd)(CO)₃ → Ru(dmbd)(CO)₂* + CO), at about 10^-7 s⁻¹, or at about 10^-3 s⁻¹ if the product of another path (Ru(dmbd)(CO)₃ → RuC₉H₁₀O₃*, with new covalent bonds), which can fall back, is used up at once. Its calculated uptake is at least tenfold faster on Ru(0001) by all 3 methods."}, {"member": "hydroxylated rutile SnO₂(110), with 4.7 terminal OH and 4.7 bridging OH per nm²", "note": "By r²SCAN+rVV10, on Ru(0001) the precursor binds by 4.1 eV and stays, and is assumed to be taken up at every collision, which is an upper limit, as any barrier on its way in is left out. On SnO₂ the precursor is taken up by reacting (Ru(dmbd)(CO)₃ → Ru(dmbd)(CO)₂* + CO), at about 10^-9 s⁻¹, or at about 10^-7 s⁻¹ if the product of another path (O–H* + Ru(dmbd)(CO)₃ → O–Ru(CO)₃(dmbd·H)*), which can fall back, is used up at once. Its calculated uptake is at least tenfold faster on Ru(0001) by all 3 methods.", "rev-vdW-DF2": 12.9, "optB88-vdW": 9.6}, {"member": "methylated amorphous SiO₂ (a model of SiOCH), with 2.8 Si–CH₃ and 1.4 OH per nm²", "note": "By r²SCAN+rVV10, on Ru(0001) the precursor binds by 4.1 eV and stays, and is assumed to be taken up at every collision, which is an upper limit, as any barrier on its way in is left out. On SiOCH the precursor is taken up by reacting (O–H* + Ru(dmbd)(CO)₃ → O–Ru(CO)₃(dmbd·H)*), at about 10^-9 s⁻¹, or at about 10^-8 s⁻¹ if that product, which can fall back, is used up at once. On SiOCH that reaction may have an easier way than the one that is given, so the rate may be too low. Its calculated uptake is at least tenfold faster on Ru(0001) by all 3 methods. Its reaction on SiOCH has these doubts. A path with a saddle 0.34 eV lower was passed over, for its poorer product or its other stages."}, {"member": "β-Si₃N₄(0001) with 6.0 Cl and 6.0 NH per nm²", "note": "By r²SCAN+rVV10, on Ru(0001) the precursor binds by 4.1 eV and stays, and is assumed to be taken up at every collision, which is an upper limit, as any barrier on its way in is left out. On chlorinated Si₃N₄ the precursor is taken up by reacting (Ru(dmbd)(CO)₃ → Ru(dmbd)(CO)₂* + CO), at under 10^-10 s⁻¹. Its calculated uptake is at least tenfold faster on Ru(0001) by all 3 methods.", "r²SCAN+rVV10": 16.6, "rev-vdW-DF2": 17.1}, {"member": "β-Si₃N₄(0001) with 6.0 OH and 6.0 NH per nm²", "note": "By r²SCAN+rVV10, on Ru(0001) the precursor binds by 4.1 eV and stays, and is assumed to be taken up at every collision, which is an upper limit, as any barrier on its way in is left out. On hydroxylated Si₃N₄ the precursor is taken up by reacting (Ru(dmbd)(CO)₃ → Ru(dmbd)(CO)₂* + CO), at about 10^-10 s⁻¹, or at about 10^-8 s⁻¹ if the product of another path (O–H* + Ru(dmbd)(CO)₃ → O–Ru(CO)₃(dmbd·H)*), which can fall back, is used up at once. Its calculated uptake is at least tenfold faster on Ru(0001) by all 3 methods."}, {"member": "β-Si₃N₄(0001) with 6.0 Si–H and 6.0 NH per nm²", "note": "By r²SCAN+rVV10, on Ru(0001) the precursor binds by 4.1 eV and stays, and is assumed to be taken up at every collision, which is an upper limit, as any barrier on its way in is left out. On H-terminated Si₃N₄ the precursor is taken up by reacting (Ru(dmbd)(CO)₃ → Ru(dmbd)(CO)₂* + CO), at under 10^-10 s⁻¹. Its calculated uptake is at least tenfold faster on Ru(0001) by all 3 methods. Its binding on H-terminated Si₃N₄ has these doubts. D3's coefficients for Ru switch near these structures, by a step of about 0.13 eV for each such atom, so HSE06-D3(BJ)'s values are less sure.", "optB88-vdW": 18.6}]}, {"quantity": "the precursor's binding energy on the first clean surface less that on the second, in eV, which is negative where the first binds it more strongly", "methods_and_checks": ["Plane-wave PAW DFT, on periodic slabs. Learned potentials quenched any glass and proposed the poses and paths, and r²SCAN+rVV10 refined the lowest, so it gives the structures, bond lengths and charges. The other functionals' energies are single points on those structures, with hybrids only where the slab has a gap. A lower pose or path may exist, and only a few sorts of first reaction were searched. This method's transition states missed our check against measurements: r²SCAN+rVV10 put 18 of 19, mostly of small molecules on silicon and metals, lower against the gas than experiments do, and was off by 0.38 eV on average (76% of their mean size, or 3.7 decades in a rate at 250 °C), and rev-vdW-DF2 by 0.30 eV (59%). A second check judged r²SCAN+rVV10's mean errors by pass marks that we fixed beforehand. Its measurements are mostly of small molecules, and its desorptions mostly of weakly bound ones, near 200 K. The 55 free-energy barriers to desorption from metals were 22% off, mostly too high, which passes, but is no better than guessing one value for all (rev-vdW-DF2 was 30% off, mostly too low, and misses). Without Au and Ag r²SCAN+rVV10's error is 32%, which would miss. The 31 on bare oxides and graphite were 18% off, which passes (rev-vdW-DF2 was 29% off, and misses). The 20 prefactors of desorption were 1.5 decades off, mostly too high, which only just passes, but is no better than guessing one value for all. The 16 free-energy barriers to a first reaction on metals were 26% off, mostly too low, which misses (rev-vdW-DF2 was 26% off, mostly too low, and misses). The 14 free-energy barriers to a layer's decomposition on metals were 51% off, mostly too high, which misses, and is no better than guessing one value for all (rev-vdW-DF2 was 50% off, and misses). The worst was four times too high, in a perfect layer that left its fragments no free site, and 3 more layers gave no value. The 10 chances that a precursor reacts at a collision were 4.2 decades off, too high in 8, which misses, and is no better than guessing one value for all (rev-vdW-DF2 was 4.0 decades off, too high in 8, and misses). About half of those references are our estimates from the dose that saturates a face, whereas the calculation is for its best site. The 12 chances that H₂ or CH₄ reacts at a collision with a metal were 1.6 decades off, too high in 12, which passes (rev-vdW-DF2 was 1.0 decades off, too high in 10, and passes). The 43 full layers' densities were 27% off, which misses. On metals the outcome was right for 42 of 43 molecules that react on heating, and 18 of 27 that leave whole, which misses. Another 5 of its slowest cases hadn't ended. No rate was checked for a precursor of Mo, Ru or Hf, on a native oxide, or for any precursor on a layer. These are calculated steps on ideal slabs, and no forecast of whether or where a film grows, even where the methods agree. A rule that we built on such steps called 22 of 50 published cases of selective deposition rightly (44%), where always saying “no selectivity” gets 25."], "members": [{"member": "4H-SiC(0001), with one H on each top Si atom", "note": "Its binding on H-terminated SiC has these doubts. D3's coefficients for Ru switch near these structures, by a step of about 0.09 eV for each such atom, so HSE06-D3(BJ)'s values are less sure.", "r²SCAN+rVV10": -3.7, "rev-vdW-DF2": -3.08, "optB88-vdW": -2.61}, {"member": "AlN(0001), with NH₂ on three in four of the top Al atoms and NH₃ on the rest", "r²SCAN+rVV10": -3.47, "rev-vdW-DF2": -2.93, "optB88-vdW": -2.42}, {"member": "aminated monoclinic HfO₂(001), with 3.8 bridging NH₂ and 3.8 bridging OH per nm²", "note": "Its binding on nitrided HfO₂ has these doubts. D3's coefficients for Ru switch near these structures, by a step of about 0.11 eV for each such atom, so HSE06-D3(BJ)'s values are less sure.", "r²SCAN+rVV10": -3.25, "rev-vdW-DF2": -2.84, "optB88-vdW": -2.27}, {"member": "amorphous Al₂O₃ with 7.2 F per nm²", "r²SCAN+rVV10": -2.91, "rev-vdW-DF2": -2.42, "optB88-vdW": -1.87}, {"member": "amorphous Al₂O₃ with 7.2 OH per nm²", "note": "Its binding on Al₂O₃ has these doubts. D3's coefficients for Ru switch near these structures, by a step of about 0.09 eV for each such atom, so HSE06-D3(BJ)'s values are less sure.", "r²SCAN+rVV10": -3.17, "rev-vdW-DF2": -2.64, "optB88-vdW": -2.09}, {"member": "amorphous HfO₂ with 6.7 F per nm²", "r²SCAN+rVV10": -2.93, "rev-vdW-DF2": -2.59, "optB88-vdW": -2.0}, {"member": "amorphous InGaZnO₄ with 6.9 OH per nm²", "r²SCAN+rVV10": -3.22, "rev-vdW-DF2": -2.76, "optB88-vdW": -2.2}, {"member": "amorphous Si₃N₄ with 4.3 F and 4.3 NH per nm²", "r²SCAN+rVV10": -3.35, "rev-vdW-DF2": -2.81, "optB88-vdW": -2.26}, {"member": "amorphous Ta₂O₅ with 4.7 OH per nm²", "r²SCAN+rVV10": -2.97, "rev-vdW-DF2": -2.53, "optB88-vdW": -1.9}, {"member": "amorphous TiO₂ with 4.1 OH per nm²", "r²SCAN+rVV10": -3.13, "rev-vdW-DF2": -2.68, "optB88-vdW": -2.05}, {"member": "bare amorphous Al₂O₃", "r²SCAN+rVV10": -2.9, "rev-vdW-DF2": -2.44, "optB88-vdW": -1.9}, {"member": "bare amorphous HfO₂", "r²SCAN+rVV10": -2.78, "rev-vdW-DF2": -2.47, "optB88-vdW": -1.92}, {"member": "chlorinated monoclinic HfO₂(-111), with 2.3 terminal Cl and 6.9 bridging Cl per nm²", "r²SCAN+rVV10": -3.52, "rev-vdW-DF2": -2.98, "optB88-vdW": -2.46}, {"member": "hydroxylated monoclinic ZrO₂(-111), with 4.5 bridging OH per nm²", "r²SCAN+rVV10": -3.2, "rev-vdW-DF2": -2.76, "optB88-vdW": -2.22}, {"member": "hydroxylated rutile SnO₂(110), with 4.7 terminal OH and 4.7 bridging OH per nm²", "r²SCAN+rVV10": -3.48, "rev-vdW-DF2": -2.97, "optB88-vdW": -2.43}, {"member": "hydroxylated wurtzite ZnO(0001), with 5.6 bridging OH per nm²", "note": "Its binding on ZnO has these doubts. D3's coefficients for Ru switch near these structures, by a step of about 0.11 eV for each such atom, so HSE06-D3(BJ)'s values are less sure.", "r²SCAN+rVV10": -3.29, "rev-vdW-DF2": -2.89, "optB88-vdW": -2.36}, {"member": "methylated amorphous SiO₂ (a model of SiOCH), with 2.8 Si–CH₃ and 1.4 OH per nm²", "r²SCAN+rVV10": -3.46, "rev-vdW-DF2": -2.91, "optB88-vdW": -2.32}, {"member": "β-Si₃N₄(0001) with 6.0 Cl and 6.0 NH per nm²", "r²SCAN+rVV10": -3.67, "rev-vdW-DF2": -3.09, "optB88-vdW": -2.61}, {"member": "β-Si₃N₄(0001) with 6.0 OH and 6.0 NH per nm²", "r²SCAN+rVV10": -3.45, "rev-vdW-DF2": -2.96, "optB88-vdW": -2.42}, {"member": "β-Si₃N₄(0001) with 6.0 Si–H and 6.0 NH per nm²", "note": "Its binding on H-terminated Si₃N₄ has these doubts. D3's coefficients for Ru switch near these structures, by a step of about 0.13 eV for each such atom, so HSE06-D3(BJ)'s values are less sure.", "r²SCAN+rVV10": -3.52, "rev-vdW-DF2": -2.95, "optB88-vdW": -2.45}]}]}